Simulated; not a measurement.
{"formula": "Li2BeF4", "space_group": "R-3", "property": "relaxed structure and ground state", "method": {"name": "PBEsol", "program": "VASP 6.6.1", "in_general": "The crystal is relaxed with density functional theory in VASP, a plane-wave PAW code, using PBEsol, a GGA functional, with spin. DFT starts from a learned potential's guess (PET-MAD or PET-OMat) where that lies near the starting structure, and from the starting structure too where the guess goes far. A few collinear magnetic orders are tried wherever a moment survives, and the relaxation keeps the starting symmetry unless such an order lowers it. All this is at 0 K, for perfectly ordered crystals, without zero-point energy, spin–orbit coupling, a Hubbard U or long-range dispersion forces. VASP gives the energies, forces and stresses, and our own optimiser moves the atoms and the cell, with the stress corrected for the finite cutoff."}, "structure": {"cell": {"a": 13.348, "c": 8.921}, "sites": [["Li", "18f", 0.0158, 0.2073, 0.0852], ["Li", "18f", 0.0209, 0.215, 0.4188], ["Be", "18f", 0.015, 0.2113, 0.7503], ["F", "18f", 0.0057, 0.3231, 0.751], ["F", "18f", 0.0748, 0.2034, 0.8963], ["F", "18f", 0.0819, 0.209, 0.6071], ["F", "18f", 0.1051, 0.216, 0.2522]], "relaxed_in": "PBEsol", "starting_structure": "a measured one from the Crystallography Open Database", "before_relaxation": {"space_group": "R-3", "cell": {"a": 13.29, "c": 8.91}, "sites": [["Li", "18f", 0.0163, 0.2073, 0.0849], ["Li", "18f", 0.0215, 0.2154, 0.4184], ["Be", "18f", 0.0155, 0.2117, 0.7507], ["F", "18f", 0.0059, 0.3232, 0.7514], ["F", "18f", 0.075, 0.2035, 0.8959], ["F", "18f", 0.0818, 0.2092, 0.6077], ["F", "18f", 0.1058, 0.2163, 0.2519]]}}, "values": {"volume_Å3_per_atom": 10.93, "density_g_per_cm3": 2.15, "formation_energy_eV_per_atom": -3.105, "band_gap_eV": 7.69, "least_direct_gap_eV": 7.69, "magnetic_order": "none"}, "measured": ["Measured at an unlisted temperature: a = 13.290 Å and c = 8.910 Å (Burns and Gordon, Acta Crystallographica 20, 135, 1966; COD 2310361). The relaxed volume is 1.0% larger. In the measured cell, the relaxed fractional coordinates put every atom within 0.01 Å of its measured place."], "notes_on_the_results": {"notes": ["Relaxed Li₂BeF₄: space group R-3, 42 atoms in the primitive cell, 10.93 Å³ per atom, 2.15 g/cm³", "Neighbours: Li1 and Li2 have 4 F at 1.85 to 1.90 Å [LiF₄ tetrahedron, angles 104 to 117°]. Be has 4 F (2 at 1.56 and 2 at 1.57 Å) [BeF₄ tetrahedron]. F1, F2, F3 and F4 have 1 Be at 1.56 to 1.57 Å and 2 Li at 1.85 to 1.90 Å. The shortest Li–Be distance is 2.96 Å and Li–Li 2.98 Å.", "Formation energy: −3.105 eV per atom, from bcc Li (space group Im-3m), hcp Be (space group P6_3/mmc) and F₂ molecules.", "Magnetism: no moments survive from a start with parallel spins.", "Band gap (PBEsol): 7.69 eV, direct, at Γ. The valence bands are as high at a point near k = (0.07, −0.06, 0.32), to within 0.01 eV. Here k is in the reciprocal axes of the conventional cell."]}, "run_times": {"this_calculation": ["The learned potential PET-MAD, first guess at the structure, which DFT may not use (42 atoms): 11 s on 4 vCPUs (AMD EPYC).", "VASP, PBEsol single point, 2 runs (42 atoms): 73 s (3×3×3 k-mesh, spin-polarised, light settings) and 2.6 min (54 k-points) on 32 vCPUs (AMD EPYC).", "The learned potential PET-OMat, finite-difference Hessian to precondition DFT's relaxation (42 atoms): 13 s on 4 vCPUs (AMD EPYC).", "VASP, PBEsol relaxation (42 atoms, 3×3×3 k-mesh, 3 steps): 2.3 min on 32 vCPUs (AMD EPYC).", "VASP, PBEsol single point with band energies (42 atoms, 3×3×3 k-mesh, bands at 89 k-points): 9.6 min on 32 vCPUs (AMD EPYC).", "Together these used 8.4 vCPU-hours."]}}